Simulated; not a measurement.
{"formula": "SbAsO4", "space_group": "P2_1/c", "property": "band gap", "method": {"name": "HSE06, without phonons or spin–orbit coupling, but for the values that name the coupling", "program": "dft", "known_error": "In our tests on crystals other than halides to which it gave 4 to 6 eV, HSE06 missed 14 measured band gaps by 0.4 eV on average, nearly always too narrow, and 28 edges of absorption by as much, either way."}, "notes": ["HSE06's band edges were sought on its k-mesh, at points where the ground state's bands lie at or near their edges, and where its own levels pointed to a narrower gap. So a place that symmetry doesn't fix is usually taken from those bands, and is only rough.", "The change that spin–orbit coupling makes to the gap is from HSE06 made self-consistent with it.", "Coordinates of k are in the reciprocal axes of the conventional cell."], "structure": {"cell": {"a": 6.752, "b": 7.432, "c": 8.122, "beta": 124.78}, "sites": [["Sb", "4e", 0.1761, 0.0916, 0.2933], ["As", "4e", 0.3126, 0.6738, 0.2096], ["O", "4e", 0.1433, 0.6329, 0.6229], ["O", "4e", 0.1434, 0.5236, 0.2366], ["O", "4e", 0.3317, 0.597, 0.0188], ["O", "4e", 0.4035, 0.2044, 0.1038]], "relaxed_in": "r²SCAN", "starting_structure": "a guess, made by putting other elements into another crystal's structure, and relaxing or resizing it with learned potentials"}, "values": {"band_gap_eV": 4.23, "gap_type": "indirect", "valence_top_at": "near k = (0.05, 0, 0.12)", "conduction_bottom_at": "zone-boundary point k = (0.5, 0.5, 0)", "least_direct_gap_eV": 4.5, "least_direct_gap_at": "near k = (0.47, 0.36, 0.07)", "band_gap_with_spin_orbit_eV": 4.2, "least_direct_gap_with_spin_orbit_eV": 4.46}, "ground_state": {"method": "r²SCAN", "program": "dft", "energy_above_hull_meV_per_atom": 74, "band_gap_eV": 3.4, "band_gap_with_spin_orbit_eV": 3.37, "magnetic_order": "none"}, "notes_on_the_results": {"notes": ["The remaining notes are on the crystal's structure and ground state.", "Another structure of this formula, a measured one (COD 9011214) in space group P2_1/m, whose strongest bonds, judged by their lengths, form layers, lies 54 meV per atom below the crystal."]}, "run_times": {"this_property": ["HSE06 single point with band energies, 2 runs (24 atoms): 17 s (20 k-points, bands at 9 k-points) and 20 s (12 k-points, bands at 4 k-points) on 16 vCPUs (AMD EPYC).", "HSE06+SOC single point with band energies (24 atoms, 12 k-points, bands at 4 k-points): 91 s on 32 vCPUs (AMD EPYC).", "Together these used 58 vCPU-minutes."]}}